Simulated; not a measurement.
{"material": "amorphous Ge₂₅Si₈Se₅₃Te₁₄", "nominal_atomic_percent": {"Ge": 25.0, "Se": 53.0, "Si": 8.0, "Te": 14.0}, "how_its_cells_were_made": "A learned potential (a NEP) cooled 6 melts of about 100 atoms (starting temperature 1200 K) at 0.7 K/ps, under 0.3 GPa, and another, PET-MAD, annealed them. VASP, in r²SCAN+rVV10 without spin, then relaxed each glass's atoms and volume at 0 K. The melts were cooled under a load, which was chosen to bring six trial glasses near their measured densities. So fast a quench leaves more disorder than a real glass has, and the composition may really crystallise or unmix.", "cell": "Number 3 of 6. One cell's values scatter about the glass's.", "atoms_in_the_cell": {"Ge": 25, "Se": 53, "Si": 8, "Te": 14}, "structure": {"method": "A learned potential's quench, last relaxed in r²SCAN+rVV10 by our DFT code.", "cubic_cell_side_angstrom": 14.565, "positions_angstrom": {"Ge": [[11.2, 8.4, 1.91], [3.82, 7.41, 7.92], [7.31, 8.11, 12.6], [12.32, 3.77, 8.36], [14.24, 1.17, 6.04], [14.5, 1.12, 3.51], [13.88, 8.67, 4.45], [12.74, 7.22, 7.6], [3.11, 2.38, 2.83], [6.96, 2.93, 11.68], [9.87, 1.55, 7.22], [4.17, 8.95, 11.0], [14.11, 11.13, 0.38], [4.81, 3.71, 5.02], [0.71, 3.68, 0.64], [13.07, 6.66, 14.18], [6.42, 0.58, 5.73], [0.1, 5.9, 11.12], [1.13, 5.21, 7.87], [8.75, 11.53, 4.17], [8.73, 10.58, 10.19], [1.22, 14.37, 9.07], [1.17, 10.37, 2.14], [2.71, 10.08, 13.4], [7.28, 2.9, 7.97]], "Se": [[6.16, 5.47, 4.23], [12.33, 6.06, 12.04], [8.78, 6.21, 12.71], [6.0, 0.84, 11.02], [5.44, 4.28, 12.9], [6.92, 13.05, 3.68], [2.73, 7.86, 12.56], [8.81, 8.34, 1.88], [3.24, 5.52, 9.2], [14.37, 3.85, 9.64], [1.98, 0.3, 2.63], [11.07, 5.81, 8.5], [5.03, 2.67, 7.18], [14.12, 2.4, 13.56], [3.09, 7.35, 5.63], [9.01, 8.49, 9.09], [2.71, 0.08, 13.35], [8.83, 3.53, 6.32], [4.55, 10.96, 12.19], [0.13, 7.39, 8.93], [3.36, 13.74, 9.82], [7.88, 0.57, 8.21], [3.15, 9.45, 8.94], [11.83, 6.12, 1.6], [0.5, 12.46, 7.98], [9.89, 12.13, 2.09], [5.4, 2.0, 3.45], [7.24, 13.61, 14.47], [0.68, 8.11, 2.6], [3.27, 10.54, 1.08], [12.12, 9.47, 7.41], [11.1, 1.93, 9.26], [1.6, 1.5, 7.38], [0.58, 10.0, 5.91], [0.78, 5.97, 14.52], [9.17, 7.88, 5.54], [7.64, 4.38, 1.33], [13.42, 6.54, 5.38], [5.87, 9.06, 3.91], [3.06, 3.45, 0.71], [2.61, 2.72, 11.13], [11.99, 9.88, 3.61], [7.6, 4.29, 9.81], [2.47, 3.89, 4.57], [8.42, 10.19, 12.58], [6.06, 7.58, 10.68], [10.7, 0.29, 5.47], [14.26, 0.3, 10.86], [6.16, 7.44, 7.43], [14.17, 3.43, 2.74], [9.12, 1.29, 2.2], [5.99, 1.04, 0.23], [6.03, 7.5, 14.55]], "Si": [[8.18, 9.17, 3.93], [7.92, 2.27, 0.51], [5.35, 7.3, 5.32], [9.84, 9.39, 7.16], [1.14, 1.37, 12.28], [7.02, 5.51, 14.01], [8.28, 13.73, 1.94], [3.76, 0.77, 11.4]], "Te": [[5.85, 11.21, 6.85], [6.52, 11.83, 9.52], [12.55, 14.12, 2.82], [12.86, 3.4, 5.87], [0.5, 11.1, 12.55], [9.73, 11.88, 6.6], [4.44, 13.48, 6.36], [10.95, 11.9, 10.01], [9.2, 2.4, 12.9], [12.26, 9.3, 14.22], [1.42, 11.79, 4.3], [12.91, 13.62, 6.84], [13.24, 13.53, 0.25], [9.98, 14.03, 11.39]]}}, "density": {"method": "The volume that VASP's r²SCAN+rVV10 gave after the learned potential's quench.", "known_error": "It was about 4% under the measured density in 32 chalcogenide glasses and films.", "g_per_cm3": 4.31}, "thermal_conductivity": {"method": "Calculated by the harmonic theory of Allen and Feldman, in r²SCAN+rVV10 without spin, by our plane-wave PAW DFT code. That relaxed the cell's atoms again at its volume, to 0.003 eV/Å, and found its force constants by perturbation theory, at 300 eV and Γ. They were interpolated to 4×4×4 wavevectors. The long-ranged forces of the Born charges are left out in this cell, where the filled and empty levels at that k-point, which may be a defect's, lie within 0.5 eV, and the levels there are smeared by 0.05 eV. A mode's diffusivity sums its couplings to the others by the heat flux, and we gave that sum's delta function a Gaussian's standard deviation of 0.41 meV, which is four spacings of the lower half of the modes. The modes have Bose–Einstein statistics, and the structure is frozen at every temperature. Anharmonicity, the long free paths of sound waves, any electrons' heat and a film's interfaces are left out.", "known_error": "It usually reads low, and it failed its check on changes. For about 35 chalcogenide glasses and films at room temperature, it gave a median of about 0.75 of the measured value, and 0.6 to 1.15 for eight in ten. Most bulk selenides read about 0.7, as did Ge₂Sb₂Te₅, the best-measured film, while one laboratory's films and two Te-rich glasses mostly read high. It followed the changes among bulk Ge–Ga–Se glasses, but among like tellurides it did worse than assuming none. Other temperatures are unchecked, and many such glasses soften or crystallise below 600 K.", "at_300_k_w_per_m_k": 0.145, "along_x_y_and_z_at_300_k_w_per_m_k": [0.136, 0.131, 0.169], "by_temperature_w_per_m_k": {"100 K": 0.133, "150 K": 0.14, "200 K": 0.143, "250 K": 0.145, "300 K": 0.145, "400 K": 0.146, "500 K": 0.147, "600 K": 0.147}}, "run_times": ["r²SCAN+rVV10 relaxation, perturbation theory and Allen–Feldman sums in our DFT code (100 atoms): 928 s on 16 vCPUs (AMD EPYC)."]}